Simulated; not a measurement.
{"material": "amorphous SiO₂/largely crystalline HfO₂ with an oxide layer of 75% La and 25% Sm", "family": "dipole layers between amorphous silica and largely crystalline hafnia", "design": {"dopant": "La", "codopant": "Sm", "share": 25}, "added_cations_1e14_per_cm2": {"La": 5.44, "Sm": 1.81}, "method": "Learned potentials made this structure. NEP89 quenched the two films, and PET-MAD relaxed them, and then, with every mass set to 25 u, melted the middle of the stack at 5000 K, held it at 3200 K for 4.5 ps, cooled it to 1400 K in 9 ps and then to 100 K, and relaxed it. r²SCAN in our DFT code at 500 eV (PAW, Γ point, dipole correction) then relaxed it for up to 12 steps, towards 0.12 eV/Å. Atoms tagged 0 stayed where the potentials put them, and those tagged 2 moved as one body. The undoped stacks' and crystalline oxides' values were calculated beforehand in our DFT code, with the same PAW files. A threshold shift is the vacuum step of a blank, which is the same stack with a layer of HfO₂, less this stack's. The learned potential is poor for open 4f shells, so it melted Y in place of Sm, and only the DFT relaxation tells the two apart. There Sm is trivalent, with its 4f electrons held in the core, so their levels are left out of the gap.", "check_against_measurements": "This method missed its check: for six elements, differences between mean shifts were 0.32 V off, where 0.25 was allowed and predicting no change gives 0.44. That supports a large change's direction, and not its size. The other quantities are unchecked. No measured shift was compared for Sm.", "limits": "There is no silicon channel, gate metal or fixed charge, and the layer was put at the interface by hand. The potentials have no explicit long-range electrostatics. PET-MAD's energies favour large dipoles more than r²SCAN's do, so it probably exaggerates differences between layers. The slab's free faces can set its gap. The melt's height is fixed by an assumed volume for each oxide, which the added thickness mostly repeats.", "note": "This is one small glass. Its step scatters from glass to glass by 0.6 to 1.2 V, depending on the layer, so only the mean of many is a prediction. A state's shares are as our DFT code divides it among the atoms, and another division would give other shares.", "caution": "Some of these results are doubtful; see the notes after them.", "zero_of_the_shifts": "The blank only adds HfO₂ to HfO₂, which should shift nothing, yet its vacuum step lies 0.26 ± 0.05 V from that of the stack with no layer, for an unknown cause. So the zero of these shifts is unsure by about that much, and those from the blank were mostly more negative than the measured ones.", "threshold_shift_of_all_cells_V": {"mean": -0.629, "standard_error": 0.072, "cells": 127, "mean_from_the_stack_with_no_layer": -0.373}, "left_out_of_the_mean_because": "the gap was under 0.2 eV", "r2SCAN": {"vacuum_step_hafnia_less_silica_eV": -2.926, "slab_gap_eV": 0.054, "highest_filled_state_shares": {"O": 0.95, "Si": 0.05, "Hf": 0.0, "La": 0.0, "Sm": 0.0}, "lowest_empty_state_shares": {"O": 0.39, "Si": 0.0, "Hf": 0.6, "La": 0.0, "Sm": 0.0}, "threshold_shift_V": 1.308, "largest_force_left_eV_per_angstrom": 0.098, "dopants": {"La": {"effective_coordination_number": 5.48, "oxygen_bond_angstrom": 2.448, "share_of_its_oxygens_on_Si": 0.33, "share_of_its_oxygens_on_Hf": 0.54}, "Sm": {"effective_coordination_number": 5.96, "oxygen_bond_angstrom": 2.335, "share_of_its_oxygens_on_Si": 0.36, "share_of_its_oxygens_on_Hf": 0.45}}, "Si_O_Si_bridges": 44, "oxygens_on_one_Si": 8, "O_O_bonds": 0}, "structure_from_the_learned_potentials": {"cell_angstrom": [10.5, 10.5, 29.0], "elements": "O O O O Si O Si O O O O O Si O O Si Si Si O Si Si O O O Si O Si O O Si O O O Si O O O O O Si Si O O Si O O O O O Si Si O O O O O O Si Si O Si O O O Si Si O O Si O O Si O O Hf Hf O O O O O O O O O Hf Hf O Hf O Hf Hf Hf Hf O O Hf O Hf O O O O O O O O Hf Hf O Hf Hf Hf O O O Hf O O O O O O Hf O Hf O O O O O O Hf Hf O O O Hf O O O O Hf Hf La O La La O O La O O Sm O O La Sm O O O O La O", "tags": "10110000110111101011100100001110110111110001000101110100000011100101001011211212112221121211122221221211121222221122222121121111121221211112221211111111111111111111", "positions_angstrom": [[2.589, 6.05, 13.683], [8.443, 6.073, 7.562], [9.439, 5.752, 12.632], [5.737, 0.187, 11.852], [9.724, 2.888, 8.044], [2.887, 0.908, 7.748], [4.263, 3.494, 6.716], [10.034, 6.24, 5.552], [1.042, 8.953, 9.84], [9.978, 8.279, 14.449], [4.219, 4.968, 6.049], [9.12, 6.403, 10.106], [3.415, 1.866, 8.993], [2.644, 7.132, 11.264], [3.198, 4.558, 11.476], [7.697, 0.242, 5.574], [4.532, 9.799, 12.485], [8.454, 5.959, 5.929], [6.873, 1.978, 10.622], [2.226, 3.261, 11.528], [6.05, 7.026, 13.007], [3.634, 6.554, 7.911], [2.22, 6.694, 5.747], [8.684, 3.368, 11.677], [1.938, 1.7, 6.662], [7.77, 4.581, 5.339], [6.352, 8.117, 5.833], [4.83, 7.526, 5.689], [7.604, 4.325, 9.484], [5.997, 0.645, 10.318], [9.938, 3.463, 13.88], [3.028, 2.708, 5.96], [8.929, 8.883, 8.825], [8.775, 5.354, 8.933], [8.655, 2.882, 6.856], [9.107, 2.081, 9.327], [3.37, 9.589, 11.33], [4.014, 0.021, 13.806], [2.416, 2.286, 10.227], [8.07, 2.954, 10.222], [7.491, 9.409, 8.216], [9.236, 10.458, 5.13], [0.541, 7.594, 7.647], [10.163, 9.031, 13.053], [6.641, 9.567, 5.101], [3.904, 3.24, 8.308], [10.012, 4.357, 8.678], [6.729, 9.961, 9.538], [6.643, 8.289, 7.416], [3.289, 5.987, 12.231], [9.915, 4.157, 12.458], [1.208, 8.998, 12.492], [7.672, 0.173, 7.208], [9.26, 8.333, 11.907], [0.144, 10.117, 7.415], [0.609, 8.67, 5.246], [5.844, 3.1, 6.545], [0.024, 8.908, 8.495], [0.727, 7.261, 6.047], [7.322, 1.73, 5.021], [8.731, 6.84, 11.593], [5.258, 8.438, 12.97], [2.558, 2.488, 12.911], [1.306, 0.767, 5.49], [0.179, 10.134, 5.784], [2.047, 8.637, 11.106], [0.671, 2.4, 7.463], [7.145, 6.844, 11.821], [3.73, 6.478, 6.313], [7.495, 7.1, 5.287], [4.648, 1.044, 9.604], [7.357, 3.101, 5.928], [10.085, 5.286, 20.318], [1.835, 8.884, 19.49], [7.231, 7.045, 23.551], [0.844, 3.664, 19.842], [6.608, 3.161, 14.528], [8.379, 1.796, 23.978], [3.369, 5.062, 16.251], [8.705, 3.547, 22.166], [7.322, 4.064, 18.967], [9.922, 8.735, 20.334], [3.129, 5.292, 23.976], [0.732, 3.543, 21.973], [0.692, 8.795, 23.931], [0.518, 0.032, 19.71], [2.338, 6.604, 15.617], [8.38, 8.794, 23.979], [5.784, 3.316, 19.869], [5.98, 3.548, 21.966], [2.568, 9.189, 17.556], [3.395, 1.96, 17.586], [0.95, 7.076, 19.747], [7.232, 3.545, 23.552], [3.135, 8.799, 23.975], [5.939, 8.797, 23.92], [4.571, 8.798, 22.445], [4.659, 3.581, 18.242], [9.823, 8.796, 22.456], [3.134, 1.796, 23.975], [0.504, 5.858, 15.644], [3.451, 3.545, 22.158], [9.643, 10.208, 18.229], [4.884, 5.292, 20.241], [2.135, 5.439, 19.894], [3.455, 7.046, 22.166], [4.301, 10.365, 17.913], [4.57, 1.797, 22.445], [7.234, 0.044, 23.552], [0.69, 1.797, 23.933], [9.822, 1.796, 22.458], [1.984, 3.544, 23.555], [5.458, 0.042, 19.645], [10.034, 6.986, 18.305], [8.704, 7.049, 22.16], [5.934, 5.296, 23.923], [1.984, 7.045, 23.556], [5.981, 7.044, 21.964], [0.733, 7.048, 21.972], [1.918, 0.692, 18.413], [3.454, 0.048, 22.158], [2.371, 2.176, 15.845], [3.534, 8.297, 15.929], [1.989, 0.045, 23.557], [7.291, 0.028, 15.307], [5.788, 7.168, 19.784], [7.7, 6.776, 19.452], [10.442, 1.853, 20.328], [4.47, 1.74, 20.322], [0.687, 5.3, 23.924], [6.636, 1.543, 18.999], [8.377, 5.298, 23.975], [4.568, 5.295, 22.447], [3.525, 5.329, 18.362], [5.938, 1.798, 23.919], [4.675, 8.76, 20.367], [2.163, 3.479, 18.285], [8.821, 5.252, 18.568], [6.703, 9.097, 18.827], [8.707, 0.045, 22.166], [0.733, 0.044, 21.976], [5.982, 0.045, 21.966], [8.631, 8.488, 18.682], [9.818, 5.299, 22.451], [1.889, 0.567, 14.198], [0.719, 3.914, 11.556], [4.335, 3.399, 14.568], [5.903, 8.92, 16.061], [6.761, 6.962, 14.452], [2.181, 7.025, 17.785], [0.357, 3.535, 16.162], [8.484, 4.893, 16.614], [9.932, 0.089, 13.457], [8.894, 6.535, 15.261], [4.922, 2.022, 16.254], [9.237, 1.796, 15.868], [7.176, 2.579, 16.866], [9.473, 10.068, 15.968], [1.262, 9.774, 16.171], [4.92, 6.786, 18.072], [10.055, 3.662, 18.34], [4.895, 5.95, 12.636], [8.018, 1.7, 13.656], [8.263, 8.225, 16.675]]}, "structure_after_r2SCAN": {"cell_angstrom": [10.5, 10.5, 29.0], "elements": "O O O O Si O Si O O O O O Si O O Si Si Si O Si Si O O O Si O Si O O Si O O O Si O O O O O Si Si O O Si O O O O O Si Si O O O O O O Si Si O Si O O O Si Si O O Si O O Si O O Hf Hf O O O O O O O O O Hf Hf O Hf O Hf Hf Hf Hf O O Hf O Hf O O O O O O O O Hf Hf O Hf Hf Hf O O O Hf O O O O O O Hf O Hf O O O O O O Hf Hf O O O Hf O O O O Hf Hf La O La La O O La O O Sm O O La Sm O O O O La O", "tags": "10110000110111101011100100001110110111110001000101110100000011100101001011211212112221121211122221221211121222221122222121121111121221211112221211111111111111111111", "positions_angstrom": [[2.261, 5.837, 13.582], [8.443, 6.073, 7.562], [9.207, 5.636, 12.614], [5.578, 0.111, 11.835], [9.724, 2.888, 8.044], [2.887, 0.908, 7.748], [4.263, 3.494, 6.716], [10.034, 6.24, 5.552], [0.944, 8.957, 9.871], [9.618, 8.027, 14.367], [4.219, 4.968, 6.049], [8.967, 6.301, 10.097], [3.343, 1.883, 8.975], [2.411, 6.977, 11.19], [2.931, 4.329, 11.479], [7.697, 0.242, 5.574], [4.379, 9.71, 12.462], [8.454, 5.959, 5.929], [6.776, 1.872, 10.552], [1.946, 3.049, 11.483], [5.752, 6.837, 12.877], [3.634, 6.554, 7.911], [2.22, 6.694, 5.747], [8.418, 3.326, 11.613], [1.938, 1.7, 6.662], [7.77, 4.581, 5.339], [6.352, 8.117, 5.833], [4.83, 7.526, 5.689], [7.521, 4.224, 9.334], [5.868, 0.562, 10.286], [9.548, 3.313, 13.841], [3.028, 2.708, 5.96], [8.922, 8.9, 8.836], [8.71, 5.282, 8.887], [8.655, 2.882, 6.856], [9.084, 2.058, 9.313], [3.128, 9.498, 11.434], [3.905, -0.173, 13.864], [2.211, 2.208, 10.122], [7.943, 2.876, 10.123], [7.491, 9.409, 8.216], [9.236, 10.458, 5.13], [0.541, 7.594, 7.647], [9.878, 8.817, 13.001], [6.641, 9.567, 5.101], [3.904, 3.24, 8.308], [10.012, 4.357, 8.678], [6.646, 9.91, 9.52], [6.643, 8.289, 7.416], [2.991, 5.795, 12.141], [9.642, 4.036, 12.434], [0.949, 8.724, 12.496], [7.672, 0.173, 7.208], [8.949, 8.223, 11.832], [0.144, 10.117, 7.415], [0.609, 8.67, 5.246], [5.844, 3.1, 6.545], [0.024, 8.908, 8.495], [0.727, 7.261, 6.047], [7.322, 1.73, 5.021], [8.493, 6.7, 11.552], [5.087, 8.319, 12.87], [2.235, 2.172, 12.822], [1.306, 0.767, 5.49], [0.179, 10.134, 5.784], [1.865, 8.493, 11.116], [0.671, 2.4, 7.463], [6.908, 6.637, 11.769], [3.73, 6.478, 6.313], [7.495, 7.1, 5.287], [4.491, 1.018, 9.688], [7.357, 3.101, 5.928], [9.434, 4.904, 20.2], [1.194, 8.486, 19.398], [6.533, 6.651, 23.418], [0.214, 3.269, 19.724], [6.141, 2.839, 14.44], [7.681, 1.402, 23.846], [2.798, 4.672, 16.158], [8.007, 3.153, 22.033], [6.757, 3.645, 18.912], [9.271, 8.334, 20.207], [2.43, 4.898, 23.844], [0.033, 3.149, 21.84], [-0.006, 8.401, 23.799], [-0.094, -0.346, 19.604], [1.878, 6.278, 15.51], [7.682, 8.4, 23.846], [5.168, 2.926, 19.742], [5.281, 3.154, 21.834], [2.058, 8.817, 17.51], [2.875, 1.568, 17.529], [0.295, 6.701, 19.605], [6.533, 3.152, 23.42], [2.436, 8.405, 23.843], [5.24, 8.403, 23.788], [3.872, 8.404, 22.313], [4.094, 3.233, 18.105], [9.124, 8.402, 22.324], [2.435, 1.402, 23.842], [0.072, 5.521, 15.517], [2.752, 3.152, 22.025], [9.034, 9.868, 18.152], [4.224, 4.905, 20.127], [1.471, 5.069, 19.769], [2.757, 6.652, 22.033], [3.747, 10.004, 17.823], [3.872, 1.404, 22.313], [6.536, -0.35, 23.42], [-0.009, 1.403, 23.801], [9.124, 1.403, 22.325], [1.286, 3.15, 23.423], [4.851, -0.34, 19.58], [9.409, 6.613, 18.124], [8.005, 6.655, 22.028], [5.236, 4.902, 23.79], [1.286, 6.652, 23.424], [5.283, 6.65, 21.832], [0.035, 6.654, 21.839], [1.371, 0.312, 18.391], [2.756, -0.346, 22.026], [1.896, 1.811, 15.772], [3.014, 8.009, 15.809], [1.29, -0.349, 23.425], [6.855, -0.155, 15.039], [5.163, 6.813, 19.663], [7.064, 6.392, 19.272], [9.776, 1.468, 20.202], [3.807, 1.372, 20.184], [-0.012, 4.906, 23.792], [6.016, 1.158, 18.929], [7.678, 4.904, 23.843], [3.869, 4.901, 22.315], [2.916, 4.95, 18.281], [5.24, 1.404, 23.787], [3.98, 8.374, 20.236], [1.606, 3.059, 18.245], [8.2, 4.87, 18.467], [6.131, 8.729, 18.905], [8.008, -0.348, 22.034], [0.034, -0.349, 21.844], [5.283, -0.349, 21.833], [8.0, 8.127, 18.538], [9.12, 4.905, 22.319], [1.641, 0.174, 14.136], [0.458, 3.731, 11.573], [3.889, 3.041, 14.524], [5.353, 8.81, 15.64], [6.306, 6.732, 14.373], [1.617, 6.674, 17.67], [-0.078, 3.229, 16.08], [7.894, 4.537, 16.528], [9.678, -0.12, 13.405], [8.424, 6.237, 15.193], [4.443, 1.602, 16.208], [8.755, 1.578, 15.747], [6.7, 2.221, 16.77], [9.015, 9.812, 15.857], [0.846, 9.517, 16.112], [4.288, 6.404, 17.988], [9.482, 3.301, 18.206], [4.582, 5.826, 12.485], [7.682, 1.546, 13.493], [7.638, 8.014, 16.539]]}, "notes_on_the_results": {"known_limit": "Where our DFT code holds a lanthanide's 4f shell in the core, it uses pslibrary's PAW files with an added f projector. That projector was set by agreement with VASP, so a repeat in VASP isn't wholly independent. "}, "run_times": ["melt and quench of 2 cells with the learned potential PET-MAD, 64 runs (164 atoms): 2,258 to 6,462 s each on 4 vCPUs (AMD EPYC, Intel Xeon).", "r²SCAN relaxation in our DFT code, 128 runs (164 atoms): 135 to 974 s each on 16 vCPUs (AMD EPYC, Intel Xeon).", "HSE06 single point in our DFT code, 4 runs (164 atoms): 419 to 680 s each on 16 vCPUs (AMD EPYC, Intel Xeon)."]}